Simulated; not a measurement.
{"material": "amorphous Sm₀.₇Nb₀.₃O₁.₈ on 4H-SiC", "family": "amorphous insulators on GaN and silicon carbide", "design": {"channel": "4H-SiC", "host": "Sm", "guest": "Nb", "share": 0.3, "nitrogen": 0}, "what": "one cell of amorphous Sm₀.₇Nb₀.₃O₁.₈", "formula": "Nb10Sm24O61", "method": "Quenched from the melt with the learned potential PET-MAD, which also gave the vibrations, and relaxed with its cell in r²SCAN (our DFT code). The gap with vibrations is from one snapshot, so its difference from the gap at rest is noisy. A gap is at Γ. It passes over one filled level for every 20 anions, and up to as many empty ones that are spread over fewer than ten atoms. The optical permittivity is from r²SCAN in VASP.", "check_against_measurements": {"summary": "Barriers for holes were compared with 18 photoemission values from three groups, mostly of simple oxides on GaN. A change of insulator within one group's values was 0.63 eV off, against 1.03 eV for predicting no change, but among the metal oxides alone it was hardly better than predicting no change. Barriers for electrons failed the same check (1.6 eV off, no better than no change), and oxynitrides, the interface's own dipole and the other properties are unchecked.", "properties": {"barrier for holes": {"bar": "missed, with an error in a change of 0.63 eV, where 0.5 was allowed and predicting no change gives 1.03", "least_change_taken_as_resolved": "0.65 eV"}}, "failed": {"barrier for electrons": "an error in a change of 1.63 eV, against a bar of 0.50 and 1.60 for predicting no change"}}, "known_limit": "Against 12 measured cases on GaN and SiC, ten of this method's conduction edges were within about 0.8 eV, as often high as low. MgO's was about 3 eV too low, and that of an oxide of Al and Ti 1.5 eV too high. So a change in the barrier for electrons between insulators was no better than predicting none. Where our DFT code holds a lanthanide's 4f shell in the core, it uses pslibrary's PAW files with an added f projector. That projector was set by agreement with VASP, so a repeat in VASP isn't wholly independent.", "caveats": ["The learned potential treated Sm as Y. DFT has Sm with its 4f shell in the core, so the edges leave out any 4f levels.", "By our own rule, a cell is partly crystallised if its cations' strongest Bragg peak is over half a perfect crystal's. Glassy ones have 0.15 to 0.4 of it, and some lie between.", "The hybrid's gaps of these glasses can miss those of real films by about 2 eV either way. Silica's is 9.9 eV against a measured 8.9 (Afanas'ev and Stesmans, 2000), and MgO's barriers on GaN are 2.3 eV for holes and 0.1 for electrons, against a measured 1.2 and 2.8 (Supardan and colleagues, 2019)."], "quench_ps": 13.8, "partly_crystallised": false, "density_g_cm3": 6.751, "optical_permittivity_zz": 4.379, "gap_ev": {"r2scan": 3.628, "hse06": 4.677, "dielectric_dependent_pbe0": 5.247, "dielectric_dependent_pbe0_with_vibrations": 5.37}, "cations": {"Nb": {"anions_around": 5.5, "median_bond_angstrom": 1.959}, "Sm": {"anions_around": 7.333, "median_bond_angstrom": 2.393}}, "largest_force_left_ev_angstrom": 0.02, "structure_from_learned_potential": {"lattice_angstrom": [[10.901, 0.0, 0.0], [0.0, 10.901, 0.0], [0.0, 0.0, 10.901]], "sites_fractional": [["Sm", 0.2564, 0.2506, 0.9988], ["O", 0.7585, 0.8512, 0.5756], ["Sm", 0.153, 0.2164, 0.3521], ["Nb", 0.957, 0.2049, 0.8018], ["O", 0.7862, 0.1823, 0.1785], ["Nb", 0.283, 0.7592, 0.9381], ["Sm", 0.4579, 0.4655, 0.785], ["O", 0.0882, 0.404, 0.3482], ["O", 0.8873, 0.2126, 0.4101], ["O", 0.9933, 0.8312, 0.2295], ["O", 0.7418, 0.4213, 0.3527], ["O", 0.3015, 0.0654, 0.0755], ["O", 0.6588, 0.0802, 0.6863], ["Sm", 0.0998, 0.5645, 0.1447], ["O", 0.9556, 0.049, 0.7185], ["Sm", 0.3248, 0.9678, 0.4553], ["O", 0.6288, 0.5055, 0.9062], ["Nb", 0.646, 0.2522, 0.6729], ["O", 0.9931, 0.7869, 0.7154], ["O", 0.0422, 0.1218, 0.2036], ["O", 0.061, 0.5066, 0.5917], ["Sm", 0.951, 0.267, 0.0779], ["O", 0.6903, 0.6754, 0.3242], ["Sm", 0.8318, 0.5206, 0.9041], ["Sm", 0.8293, 0.0588, 0.5523], ["O", 0.1723, 0.6613, 0.3395], ["O", 0.9765, 0.9542, 0.4391], ["Sm", 0.136, 0.9368, 0.7086], ["O", 0.2954, 0.3037, 0.2119], ["O", 0.0054, 0.6168, 0.9609], ["O", 0.4622, 0.9037, 0.2987], ["Sm", 0.4536, 0.2658, 0.4439], ["O", 0.1994, 0.8266, 0.5433], ["O", 0.3068, 0.5401, 0.6474], ["Sm", 0.6322, 0.3248, 0.019], ["O", 0.7621, 0.6771, 0.0547], ["O", 0.4764, 0.9113, 0.5789], ["O", 0.4369, 0.1764, 0.6327], ["O", 0.9551, 0.3794, 0.8528], ["Sm", 0.9392, 0.7961, 0.9176], ["O", 0.317, 0.5569, 0.1655], ["O", 0.5741, 0.2883, 0.8209], ["Nb", 0.7169, 0.0269, 0.9943], ["O", 0.3353, 0.8483, 0.7902], ["O", 0.7235, 0.0168, 0.3803], ["Nb", 0.8537, 0.7231, 0.6272], ["O", 0.5876, 0.4928, 0.1678], ["O", 0.1887, 0.0842, 0.5604], ["Sm", 0.5966, 0.5436, 0.4648], ["O", 0.571, 0.1267, 0.0052], ["O", 0.13, 0.8746, 0.9117], ["O", 0.2855, 0.3384, 0.8041], ["Sm", 0.2267, 0.5045, 0.4677], ["O", 0.431, 0.363, 0.022], ["O", 0.6484, 0.2155, 0.4858], ["O", 0.2788, 0.0848, 0.7881], ["O", 0.5183, 0.6564, 0.7429], ["Sm", 0.3456, 0.7444, 0.2458], ["O", 0.8078, 0.4228, 0.0808], ["Sm", 0.3766, 0.727, 0.6282], ["O", 0.9563, 0.7024, 0.4755], ["O", 0.5536, 0.4001, 0.6055], ["O", 0.432, 0.4523, 0.3723], ["O", 0.7946, 0.6971, 0.8011], ["Sm", 0.9289, 0.4903, 0.4427], ["Sm", 0.48, 0.0093, 0.7552], ["O", 0.8882, 0.964, 0.0289], ["Nb", 0.0689, 0.814, 0.3857], ["Sm", 0.1304, 0.4771, 0.7718], ["O", 0.4604, 0.6933, 0.444], ["Nb", 0.7514, 0.5749, 0.1921], ["O", 0.4349, 0.7652, 0.0214], ["Nb", 0.7346, 0.2467, 0.3345], ["Nb", 0.2595, 0.211, 0.6694], ["O", 0.5596, 0.251, 0.2534], ["O", 0.6731, 0.9596, 0.1434], ["Sm", 0.1333, 0.9649, 0.1051], ["O", 0.1138, 0.3828, 0.0613], ["O", 0.7775, 0.5736, 0.5747], ["O", 0.2654, 0.3082, 0.5126], ["O", 0.0871, 0.2658, 0.6977], ["O", 0.8094, 0.1862, 0.929], ["O", 0.8175, 0.2637, 0.6736], ["Sm", 0.6103, 0.8527, 0.4206], ["O", 0.9161, 0.5675, 0.246], ["O", 0.0625, 0.1628, 0.9349], ["O", 0.3502, 0.1271, 0.3501], ["Sm", 0.4726, 0.0694, 0.183], ["Sm", 0.6057, 0.7124, 0.9086], ["Nb", 0.416, 0.4239, 0.1903], ["O", 0.2101, 0.9019, 0.302], ["O", 0.2671, 0.6024, 0.883], ["O", 0.6495, 0.9161, 0.8808], ["O", 0.2029, 0.7606, 0.0976], ["Sm", 0.8694, 0.9947, 0.2456]]}, "structure_after_r2scan": {"lattice_angstrom": [[10.912, 0.055, -0.186], [0.055, 11.793, -0.086], [-0.186, -0.086, 10.544]], "sites_fractional": [["Sm", 0.2771, 0.2468, 0.9962], ["O", 0.7443, 0.847, 0.5943], ["Sm", 0.0908, 0.2149, 0.3969], ["Nb", 0.9617, 0.206, 0.8001], ["O", 0.8, 0.215, 0.186], ["Nb", 0.2747, 0.753, 0.9334], ["Sm", 0.4646, 0.4671, 0.7886], ["O", 0.0597, 0.3941, 0.3229], ["O", 0.8839, 0.1705, 0.4152], ["O", 0.9719, 0.8335, 0.2254], ["O", 0.7593, 0.4078, 0.3889], ["O", 0.3147, 0.0663, 0.0679], ["O", 0.6602, 0.0968, 0.7215], ["Sm", 0.0864, 0.5517, 0.1389], ["O", 0.9468, 0.0578, 0.7214], ["Sm", 0.3195, 0.9684, 0.4414], ["O", 0.6054, 0.5486, 0.9198], ["Nb", 0.6559, 0.2542, 0.6816], ["O", 0.9848, 0.7992, 0.7374], ["O", 0.0486, 0.1306, 0.208], ["O", 0.0851, 0.5022, 0.5917], ["Sm", 0.9655, 0.2871, 0.0824], ["O", 0.6838, 0.6485, 0.3414], ["Sm", 0.8, 0.5147, 0.8642], ["Sm", 0.7985, 0.0418, 0.5593], ["O", 0.1433, 0.6592, 0.3473], ["O", 0.9752, 0.9446, 0.4521], ["Sm", 0.1169, 0.9511, 0.6999], ["O", 0.3285, 0.3054, 0.2099], ["O", 0.9945, 0.5887, 0.9348], ["O", 0.4556, 0.893, 0.2835], ["Sm", 0.452, 0.2637, 0.4319], ["O", 0.1881, 0.8346, 0.541], ["O", 0.3605, 0.5319, 0.6065], ["Sm", 0.6482, 0.3119, 0.0437], ["O", 0.7454, 0.6943, 0.0715], ["O", 0.4686, 0.9061, 0.5786], ["O", 0.4412, 0.1847, 0.6444], ["O", 0.9398, 0.3637, 0.8557], ["Sm", 0.9485, 0.7789, 0.9581], ["O", 0.3022, 0.5478, 0.1838], ["O", 0.6457, 0.343, 0.8297], ["Nb", 0.7295, 0.0358, 0.9627], ["O", 0.3801, 0.835, 0.8153], ["O", 0.7091, 0.9837, 0.3738], ["Nb", 0.8486, 0.7342, 0.6514], ["O", 0.594, 0.4789, 0.1758], ["O", 0.1881, 0.0922, 0.5533], ["Sm", 0.575, 0.55, 0.5025], ["O", 0.576, 0.1295, 0.9766], ["O", 0.1502, 0.8775, 0.9059], ["O", 0.2909, 0.3372, 0.7942], ["Sm", 0.236, 0.4917, 0.4455], ["O", 0.4417, 0.3741, 0.0087], ["O", 0.6522, 0.1957, 0.4901], ["O", 0.2761, 0.0893, 0.7875], ["O", 0.5455, 0.6521, 0.6971], ["Sm", 0.3278, 0.7388, 0.2453], ["O", 0.8107, 0.4402, 0.0715], ["Sm", 0.3599, 0.7238, 0.628], ["O", 0.9426, 0.7178, 0.4903], ["O", 0.5621, 0.3811, 0.6052], ["O", 0.4437, 0.4477, 0.3696], ["O", 0.7907, 0.7121, 0.8252], ["Sm", 0.9296, 0.5232, 0.451], ["Sm", 0.4779, 0.01, 0.7642], ["O", 0.8951, 0.9694, 0.0115], ["Nb", 0.0537, 0.8109, 0.3851], ["Sm", 0.1152, 0.4631, 0.7983], ["O", 0.436, 0.6941, 0.4292], ["Nb", 0.7412, 0.5791, 0.1853], ["O", 0.4132, 0.7462, 0.0432], ["Nb", 0.7415, 0.2567, 0.3497], ["Nb", 0.2673, 0.2116, 0.6689], ["O", 0.5811, 0.2456, 0.2537], ["O", 0.6892, 0.9895, 0.1235], ["Sm", 0.1387, 0.9896, 0.0955], ["O", 0.1366, 0.3905, 0.0296], ["O", 0.8029, 0.5758, 0.6223], ["O", 0.2587, 0.3015, 0.5082], ["O", 0.0866, 0.2607, 0.6951], ["O", 0.8213, 0.1818, 0.931], ["O", 0.8226, 0.2551, 0.6623], ["Sm", 0.6025, 0.8293, 0.4177], ["O", 0.9055, 0.581, 0.2438], ["O", 0.0729, 0.1679, 0.9392], ["O", 0.3744, 0.1144, 0.3423], ["Sm", 0.494, 0.0583, 0.182], ["Sm", 0.5881, 0.7332, 0.896], ["Nb", 0.4194, 0.4338, 0.1834], ["O", 0.1941, 0.8889, 0.2878], ["O", 0.2695, 0.6197, 0.8354], ["O", 0.6505, 0.9205, 0.8677], ["O", 0.1665, 0.7267, 0.073], ["Sm", 0.8674, 0.0062, 0.2468]]}, "run_times": ["r²SCAN and HSE06 on the channel's crystal in our DFT code (8 atoms): 8 s on 16 vCPUs (Intel Xeon).", "melt, quench and vibrations of the glass with PET-MAD, 6 runs (95 atoms): 2,011 to 2,158 s each on 4 vCPUs (AMD EPYC).", "r²SCAN relaxation of the glass in our DFT code, 6 runs (95 atoms): 299 to 763 s each on 16 vCPUs (Intel Xeon).", "levels of the glass in our DFT code, once with HSE06 and twice with dielectric-dependent PBE0, 6 runs (95 atoms): 316 to 429 s each on 16 vCPUs (Intel Xeon).", "melt and quench of the insulator on the channel with PET-MAD, 10 runs (264 atoms): 1,079 to 1,753 s each on 16 vCPUs (AMD EPYC, Intel Xeon).", "r²SCAN relaxation of the stack in our DFT code, 10 runs (360 atoms): 222 to 527 s each on 16 vCPUs (Intel Xeon)."]}